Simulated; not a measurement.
{"formula": "CuAlSnS4", "space_group": "Imma", "property": "phonon spectrum", "method": {"name": "harmonic phonons by finite displacements in r²SCAN", "program": "The DFT code for the forces and phonopy 4.13 for the interpolation, with our own scripts for the force constants and sums", "known_error": "In our tests of r²SCAN on insulators without moments, the highest optical frequency at Γ, without any longitudinal shift, was typically 1.3% from the measured one (91 crystals) and the entropy at 298 K 1.2% (62), with nine in ten within about 6 and 4%, but one soft polar mode was 30% too low."}, "notes": ["The force constants are from frozen waves at 5 distinct wavevectors, on a superlattice that is at least 14 Å across.", "The LO–TO splitting is from Born charges and ε∞ found by perturbation theory with r²SCAN.", "The optical frequencies at Γ are without the shift of the longitudinal modes.", "The sums over the modes are given whether or not the crystal survives to each temperature, and leave out anharmonicity and thermal expansion.", "An instability between the calculated wavevectors could be missed, as could a weak one to a uniform strain.", "The Debye temperature is that of a Debye spectrum with the same mean frequency, and can lie far from the usual one, which rests on the sound waves.", "The dispersion's lines are in the reciprocal axes of the conventional cell, and run from Γ up to the wave that doubles the primitive cell. A point with * is interpolated, which is least sure for the lowest branches, and can make a real mode imaginary. At ζ = 0 the longitudinal modes have their shift for that direction.", "Wavevectors q are in the reciprocal axes of the conventional cell.", "The values leave out spin–orbit coupling.", "The remaining notes are on the crystal's structure and ground state.", "r²SCAN puts Cu's and Ag's filled d levels too high, so such a compound's gap is typically 0.6 to 1.1 eV too narrow, and can close."], "values": {"has_imaginary_modes": false, "highest_frequency_cm-1": 422, "optical_frequencies_at_gamma_cm-1": [78, 81, 95, 103, 106, 107, 108, 108, 118, 138, 177, 199, 199, 202, 207, 211, 220, 228, 232, 264, 264, 275, 275, 278, 279, 280, 290, 304, 316, 319, 326, 328, 332, 332, 368, 377, 381, 389, 391], "highest_longitudinal_frequency_at_gamma_cm-1": 419, "frequencies_at_zone_boundary_cm-1": {"q = (1/2, 0, 1/2)": [56, 59, 77, 86, 87, 98, 101, 104, 109, 112, 121, 161, 173, 182, 192, 199, 219, 229, 231, 232, 241, 244, 245, 250, 272, 274, 282, 291, 300, 303, 303, 304, 319, 326, 330, 338, 344, 349, 350, 360, 382, 404], "q = (0, 1/2, 1/2)": [61, 67, 70, 73, 100, 100, 109, 112, 116, 116, 129, 133, 152, 179, 194, 204, 207, 218, 219, 222, 263, 265, 266, 269, 271, 272, 282, 290, 293, 298, 300, 303, 309, 319, 320, 333, 336, 352, 360, 367, 374, 422], "q = (0, 0, 1)": [68, 77, 90, 91, 102, 102, 105, 110, 120, 123, 131, 136, 175, 178, 188, 194, 205, 211, 235, 235, 248, 255, 265, 265, 273, 282, 290, 292, 294, 297, 299, 303, 307, 327, 333, 335, 339, 345, 362, 369, 376, 377], "q = (1/2, 1/2, 0)": [80, 80, 81, 81, 102, 102, 110, 110, 119, 119, 131, 131, 178, 178, 192, 192, 217, 217, 228, 228, 248, 248, 263, 263, 281, 281, 288, 288, 296, 296, 301, 301, 321, 321, 337, 337, 351, 351, 364, 364, 367, 367]}, "dispersion_cm-1": {"(ζ, 0, 0)": {"ζ = 0": [0, 0, 0, 78, 81, 95, 103, 106, 107, 108, 108, 119, 138, 177, 199, 199, 202, 207, 211, 220, 228, 232, 264, 264, 275, 275, 278, 279, 284, 290, 316, 319, 326, 328, 332, 332, 352, 377, 377, 381, 389, 390], "ζ = 1/2*": [49, 73, 83, 90, 91, 95, 100, 100, 102, 113, 122, 150, 179, 184, 184, 196, 225, 226, 232, 235, 237, 243, 249, 253, 255, 284, 286, 291, 299, 299, 304, 305, 318, 321, 338, 340, 344, 345, 361, 370, 376, 391], "ζ = 1": [68, 77, 90, 91, 102, 102, 105, 110, 120, 123, 131, 136, 175, 178, 188, 194, 205, 211, 235, 235, 248, 255, 265, 265, 273, 282, 290, 292, 294, 297, 299, 303, 307, 327, 333, 335, 339, 345, 362, 369, 376, 377]}, "(0, ζ, 0)": {"ζ = 0": [0, 0, 0, 78, 81, 97, 103, 106, 107, 108, 108, 118, 138, 177, 199, 199, 207, 211, 216, 220, 228, 232, 264, 273, 275, 275, 278, 279, 280, 304, 311, 316, 319, 326, 328, 332, 332, 368, 377, 381, 389, 419], "ζ = 1/2*": [57, 71, 74, 88, 102, 105, 108, 113, 116, 121, 125, 125, 128, 178, 200, 207, 208, 220, 220, 232, 237, 262, 266, 268, 274, 275, 285, 288, 292, 299, 304, 308, 309, 317, 326, 327, 338, 346, 369, 370, 375, 410], "ζ = 1": [68, 77, 90, 91, 102, 102, 105, 110, 120, 123, 131, 136, 175, 178, 188, 194, 205, 211, 235, 235, 248, 255, 265, 265, 273, 282, 290, 292, 294, 297, 299, 303, 307, 327, 333, 335, 339, 345, 362, 369, 376, 377]}, "(0, 0, ζ)": {"ζ = 0": [0, 0, 0, 78, 81, 95, 104, 106, 107, 108, 108, 118, 138, 177, 199, 199, 202, 211, 214, 220, 228, 232, 264, 264, 275, 278, 279, 280, 288, 290, 304, 316, 319, 326, 328, 332, 360, 368, 381, 384, 390, 398], "ζ = 1/2*": [53, 56, 83, 84, 85, 100, 101, 102, 112, 116, 120, 124, 148, 178, 199, 202, 207, 213, 226, 232, 234, 243, 259, 275, 275, 276, 281, 284, 292, 297, 304, 310, 311, 321, 327, 331, 352, 360, 366, 378, 384, 392], "ζ = 1": [68, 77, 90, 91, 102, 102, 105, 110, 120, 123, 131, 136, 175, 178, 188, 194, 205, 211, 235, 235, 248, 255, 265, 265, 273, 282, 290, 292, 294, 297, 299, 303, 307, 327, 333, 335, 339, 345, 362, 369, 376, 377]}}, "density_of_states": {"bin_width_cm-1": 25, "percent_of_modes": [0, 1, 3, 8, 13, 4, 2, 6, 7, 7, 8, 12, 9, 8, 7, 3, 1]}, "mean_frequency_cm-1": 230, "mean_frequency_by_element_cm-1": {"Cu": 116, "Al": 268, "Sn": 143, "S": 270}, "debye_temperature_of_the_mean_frequency_K": 441, "widest_gap_cm-1": 0, "zero_point_energy_meV_per_atom": 42.7, "vibrational_free_energy_meV_per_atom": {"50 K": 42, "100 K": 40, "200 K": 26, "298 K": 3, "600 K": -109, "1000 K": -316}, "vibrational_entropy_J_per_K_mol_atoms": {"50 K": 2.1, "100 K": 7.5, "200 K": 18.5, "298 K": 26.8, "600 K": 43.2, "1000 K": 55.7}, "isochoric_heat_capacity_J_per_K_mol_atoms": {"50 K": 4.5, "100 K": 11.7, "200 K": 19.6, "298 K": 22.2, "600 K": 24.2, "1000 K": 24.7}, "isochoric_specific_heat_at_298_K_J_per_g_K": 0.461, "mean_on_site_force_constant_N_per_m": {"Cu": 58, "Al": 127, "Sn": 192, "S": 148}, "rms_displacement_along_one_axis_at_298_K_Å": {"Cu": 0.108, "Al": 0.088, "Sn": 0.082, "S": 0.08}, "rms_displacement_along_one_axis_at_0_K_Å": {"Cu": 0.05, "Al": 0.053, "Sn": 0.036, "S": 0.048}, "rms_displacement_by_axis_at_298_K_Å": {"Cu": {"a": 0.11, "b": 0.107, "c": 0.108}, "Al": {"a": 0.084, "b": 0.092, "c": 0.087}, "Sn": {"a": 0.088, "b": 0.077, "c": 0.081}, "S": {"a": 0.079, "b": 0.081, "c": 0.08}}}, "structure": {"cell": {"a": 7.151, "b": 7.288, "c": 10.189}, "sites": [["Cu", "4e", 0, 0.25, 0.6333], ["Al", "4c", 0.25, 0.25, 0.25], ["Sn", "4a", 0, 0, 0], ["S", "8h", 0, 0.0212, 0.2492], ["S", "8i", 0.2493, 0.25, 0.4903]], "relaxed_in": "r²SCAN", "starting_structure": "a calculated one from the Materials Project"}, "ground_state": {"method": "r²SCAN", "program": "dft", "energy_above_hull_meV_per_atom": 0, "magnetic_order": "none"}, "notes_on_the_results": {"notes": ["The zone's boundary is listed only where a wave doubles the cell. The softest mode there has 64% of its kinetic energy on Sn, 23% on S and 12% on Cu, and moves the atoms mostly along b. Sn moves furthest.", "The spectrum has no gap wider than 6 cm⁻¹."]}, "run_times": {"this_property": ["r²SCAN single point (14 atoms, 6×6×6 k-mesh): 35 s on 4 vCPUs (AMD EPYC).", "r²SCAN single point, 64 runs: from 15 s (14 atoms, 6×6×6 k-mesh) to 64 s (28 atoms, 108 k-points) on 16 vCPUs, summing to 37 min.", "r²SCAN DFPT permittivity and Born charges with their ground state (14 atoms, 108 k-points, 8×8×8 k-mesh for the density and further k-points of its own for the field's response): 97 s on 16 vCPUs (AMD EPYC).", "phonopy, phonon spectrum and thermal properties from given force constants (14 atoms): 4 s on 4 vCPUs (AMD EPYC).", "phonopy, phonon density of states from given force constants (14 atoms): 3 s on 4 vCPUs (AMD EPYC).", "phonopy, phonon dispersion from given force constants (14 atoms): 2 s on 4 vCPUs (AMD EPYC).", "Together these used 10 vCPU-hours."]}}